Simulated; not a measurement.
{"formula": "In2CrF8", "space_group": "C2/m", "property": "refractive index and optical absorption", "method": {"name": "r²SCAN+U by independent particles, moved to HSE06's gap, without excitons, local fields, phonons or spin–orbit coupling", "program": "dft", "known_error": "We have no test on magnets, and in our tests on 54 other crystals with direct gaps over 1.2 eV, it missed the refractive index measured below the gap by 3% on average."}, "notes": ["Spin–orbit coupling, which is left out, may change the gap and this spectrum.", "HSE06 can hold up moments and open a false gap in a compound that is really a metal, as many with one d electron or a mixed valence are.", "The onsets share the error of HSE06's gap. In our tests on 44 magnetic insulators of 3d metals, HSE06 missed the measured gap, mostly an edge of absorption, by 0.7 eV on average, and was usually too wide.", "The remaining notes are on the crystal's structure and ground state.", "In our tests on five chlorides and bromides, the gap in r²SCAN with a U was up to 1.5 eV too narrow. We have tested no fluoride, whose gap may be several eV too narrow.", "r²SCAN+U can choose the wrong magnetic order, or give one to a crystal that really has none."], "caution": "Some of these results are doubtful; see the notes after them.", "values": {"refractive_index_at_long_wavelengths": 1.54, "electronic_permittivity": 2.37, "refractive_index_at_589_nm": 1.59, "refractive_index_at_589_nm_by_polarisation": {"at 36° from a": 1.54, "at 49° from c": 1.59, "along b": 1.63}, "birefringence_at_long_wavelengths": 0.025, "birefringence_at_589_nm": 0.085, "abbe_number": null, "onset_of_direct_absorption_at_1_per_μm_eV": 2.48, "onset_above_band_gap_eV": 0.79, "onset_of_direct_absorption_at_10_per_μm_eV": 7.52, "direct_absorption_at_589_nm_per_μm": 0.26, "efficiency_of_an_ideal_solar_cell_0.5_μm_thick_by_direct_absorption_percent": 10.3}, "structure": {"cell": {"a": 8.824, "b": 6.643, "c": 5.141, "beta": 102.92}, "sites": [["In", "4i", 0.3194, 0, 0.5637], ["Cr", "2a", 0, 0, 0], ["F", "4i", 0.1652, 0, 0.8078], ["F", "4i", 0.4383, 0, 0.2517], ["F", "8j", 0.1459, 0.1924, 0.3046]], "relaxed_in": "r²SCAN+U (U = 1 eV on Cr)", "starting_structure": "a calculated one from the Alexandria database"}, "ground_state": {"method": "r²SCAN+U", "program": "dft", "energy_above_hull_meV_per_atom": 61, "magnetic_order": "ferromagnetic", "kind_of_order_is_decided_in_this_method": false}, "notes_on_the_results": {"notes": ["Every transition is moved up by 1.36 eV, which makes the least direct gap 2.00 eV, as in HSE06. The band gap in HSE06 is 1.69 eV, and without phonons nothing is absorbed between the two.", "The transition across r²SCAN+U's least direct gap, at Γ, is forbidden or nearly so: its Kane energy 2|p|²/m is under 0.01 eV. No transition at that point up to 3.0 eV higher has a mean Kane energy of 1 eV.", "Direct absorption that is under 1 per μm, but can still matter in a thick piece, begins at the least direct gap of 2.00 eV.", "Some polarisation reaches 1 per μm at 2.23 eV, and at 3.33 eV all of them do, a spread of 1.10 eV. The first polarisation lies along b and the last at 36° from a, 90° apart.", "Up to 9 eV, the mean ε₂, smoothed by 0.1 eV, has a peak of 0.43 at 3.0 eV.", "Light of 589 nm lies above the direct gap, so the index there is the real part of a complex one, which we haven't tested and which can change fast with the wavelength. The mean index rises by 0.0258 from 656 to 486 nm, for an Abbe number of 22.8, which doesn't count, since the crystal absorbs at or near those wavelengths.", "Sunlight (AM1.5G) offers 22.8 mA/cm² above the band gap of 1.69 eV, of which a film 500 nm thick on a mirror, with no reflection at its front, absorbs 8.2 by direct transitions. With only the radiative loss of a perfect absorber with that gap, a film's efficiency would be 10.3%. With so indirect a gap a real film also absorbs with a phonon's help, as silicon does, and could be far more efficient. That is as uncertain as the absorption near the edge.", "The shift exceeds the gap that it corrects, so the strength of the absorption near the edge is uncertain. Where that absorption is strong, the index is uncertain too, even at long wavelengths. In a magnet one shift for all transitions is crude, and those within an ion's own shell, which colour many such crystals, are missing.", "The remaining notes are on the crystal's structure and ground state.", "The magnetic order is undecided, since the lowest states are too close to rank with confidence.", "The gap depends on the order: in r²SCAN+U and on the same k-points, another state, with opposed spins and no net moment, has a gap that is 0.17 eV wider."]}, "run_times": {"this_property": ["HSE06 single point with band energies (11 atoms, 50 k-points, bands at 4 k-points, spin-polarised): 33 s on 16 vCPUs (AMD EPYC).", "r²SCAN+U single point with independent-particle optics, 2 runs (11 atoms, 240 k-points, spin-polarised): 23 s (1 k-point for the optics, 20 empty bands) and 2.1 min (38 empty bands, k·p interpolation between the k-points) on 16 vCPUs (AMD EPYC).", "Together these used 49 vCPU-minutes."]}}